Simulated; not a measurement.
{"formula": "CaGeO3", "space_group": "I4_1/a", "property": "band gap", "method": {"name": "HSE06, without phonons or spin–orbit coupling, but for the values that name the coupling", "program": "dft"}, "notes": ["Coordinates of k are in the reciprocal axes of the conventional cell.", "The remaining notes are on the crystal's structure and ground state.", "The measured crystal that matches it was made under high pressure, and may be only metastable at normal pressure."], "values": {"band_gap_eV": 4.58, "gap_type": "indirect", "valence_top_at": "zone-boundary point k = (1, 0, 0)", "conduction_bottom_at": "Γ", "least_direct_gap_eV": 4.65, "least_direct_gap_at": "Γ", "band_gap_with_spin_orbit_eV": 4.58}, "structure": {"origin_choice": 2, "cell": {"a": 12.519, "c": 12.363}, "sites": [["Ca", "8c", 0, 0, 0], ["Ca", "8e", 0, 0.25, 0.373], ["Ca", "16f", 0.1244, 0.0034, 0.2473], ["Ge", "4a", 0, 0.25, 0.125], ["Ge", "4b", 0, 0.25, 0.625], ["Ge", "8d", 0, 0, 0.5], ["Ge", "16f", 0.1266, 0.0148, 0.7429], ["O", "16f", 0.0305, 0.0666, 0.8292], ["O", "16f", 0.0406, 0.1468, 0.5346], ["O", "16f", 0.0423, 0.4569, 0.3606], ["O", "16f", 0.0677, 0.3332, 0.0331], ["O", "16f", 0.1391, 0.4739, 0.5563], ["O", "16f", 0.1717, 0.0384, 0.0503]], "relaxed_in": "r²SCAN", "starting_structure": "a measured one from the Crystallography Open Database"}, "ground_state": {"method": "r²SCAN", "program": "dft", "energy_above_hull_meV_per_atom": 0, "band_gap_eV": 3.43, "magnetic_order": "none"}, "notes_on_the_results": {"notes": ["Spin–orbit coupling doesn't change the gap in r²SCAN on this structure, and so is taken not to change HSE06's."], "on_the_method": {"known_error": "In our tests on crystals other than halides to which it gave 4 to 6 eV, HSE06 missed 14 measured band gaps by 0.4 eV on average, nearly always too narrow, and 28 edges of absorption by as much, either way."}}, "run_times": {"this_property": ["HSE06 single point with band energies (80 atoms, 4 k-points, bands at 2 k-points): 59 s on 32 vCPUs (AMD EPYC).", "r²SCAN+SOC single point with band energies (80 atoms, 16 k-points, with a search for the band edges over many further k-points): 2.7 min on 16 vCPUs (AMD EPYC).", "Together these used 75 vCPU-minutes.", "Of these, the runs added for a study of the band edges with spin–orbit coupling (methods run: r²SCAN+SOC) used 44 vCPU-minutes.", "A calculation may also rest on runs that weren't added for it."]}}